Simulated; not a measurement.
{"formula": "CdPuO4(OH)2", "space_group": "P1", "property": "relaxed structure and formation energy", "method": {"name": "r²SCAN", "program": "dft", "known_error": "On compounds of Pa to Cm in our tests, with or without rVV10, it missed over 50 measured formation enthalpies by 0.07 to 0.08 eV per atom and 147 volumes by 2.2% on average."}, "notes": ["A learned potential took the relaxation's first steps, and DFT finished it. No distortion of lower symmetry was looked for, except any that an order of spins or orbitals brings, so the crystal may be unstable against one.", "The values with spin–orbit coupling rest on a further run, with no atom moved. All the others leave it out. With Pa to Cm we haven't tested the coupling's effect on the formation energy against measurement, and it can differ much between functionals and between programs.", "The hull is built from a list of measured and predicted phases of these elements, in the same method. Most of those were relaxed by a learned potential and then loosely by DFT, which in a few left the potential's cell as it was.", "In our tests the cohesive energies of Th to Cm missed by up to 1 eV per atom.", "The density takes Pu's mass number as 244.", "The formation energy leaves out zero-point energy, which matters with so much hydrogen.", "A label such as O1 counts that element's sites, in the structure's order.", "Our list of phases has no other structure of this formula, so none was compared.", "Plutonium has no stable isotope, so this crystal is radioactive.", "Where empty 5f levels set the gap, that in r²SCAN can be far narrower than a hybrid functional's, and we haven't tested it against measurement.", "With spin–orbit coupling a gap in r²SCAN is usually too narrow, so it needn't be nearer the real one than the gap without."], "structure": {"cell": {"a": 5.273, "b": 5.405, "c": 5.847, "alpha": 62.08, "beta": 89.26, "gamma": 62.31}, "sites": [["Cd", "1a", 0, 0, 0], ["Pu", "1a", 0.4917, 0.9973, 0.4938], ["O", "1a", 0.0699, 0.513, 0.2076], ["O", "1a", 0.2478, 0.8932, 0.6912], ["O", "1a", 0.4339, 0.8369, 0.2957], ["O", "1a", 0.5874, 0.1103, 0.7129], ["O", "1a", 0.6955, 0.15, 0.2679], ["O", "1a", 0.9042, 0.492, 0.7715], ["H", "1a", 0.8962, 0.5275, 0.2715], ["H", "1a", 0.988, 0.51, 0.9077]], "relaxed_in": "r²SCAN", "before_relaxation": {"source": "a calculated one from the Alexandria database", "space_group": "P1", "cell": {"a": 5.485, "b": 5.612, "c": 5.963, "alpha": 62.19, "beta": 89.99, "gamma": 61.14}, "sites": [["Cd", "1a", 0, 0, 0], ["Pu", "1a", 0.4898, 0.9958, 0.4941], ["O", "1a", 0.0746, 0.5152, 0.2029], ["O", "1a", 0.234, 0.933, 0.6827], ["O", "1a", 0.4275, 0.827, 0.3102], ["O", "1a", 0.6011, 0.1015, 0.7089], ["O", "1a", 0.6896, 0.1278, 0.2632], ["O", "1a", 0.8859, 0.4943, 0.7885], ["H", "1a", 0.9112, 0.5357, 0.2769], ["H", "1a", 0.9672, 0.5087, 0.9282]]}}, "values": {"formation_energy_eV_per_atom": -1.511, "energy_above_hull_meV_per_atom": 149, "cohesive_energy_eV_per_atom": 4.11, "band_gap_eV": 0.76, "gap_is_direct": true, "least_direct_gap_eV": 0.76, "density_g_per_cm3": 6.0, "volume_Å3_per_atom": 12.58, "magnetic_order": "none", "formation_energy_with_spin_orbit_eV_per_atom": -1.571, "band_gap_with_spin_orbit_eV": 0.58, "least_direct_gap_with_spin_orbit_eV": 0.6, "dimensions_of_bonding": 3, "is_polar": true, "nearest_neighbours_Å": {"O–H": 0.97, "Pu–O": 1.82, "Cd–O": 2.13}, "neighbours": {"Cd": "6 O at 2.13 to 2.42 Å [CdO₆ octahedron, uneven bonds, angles 82 to 95°]", "Pu": "6 O (4 at 1.82 to 1.84 and 2 at 2.29 to 2.34 Å) [PuO₆ octahedron, uneven bonds, angles 85 to 95°]", "O1 and O6": "1 H at 0.97 to 0.98 Å, 1 Cd at 2.13 to 2.16 Å and 1 Pu at 2.29 to 2.34 Å", "O2, O3, O4 and O5": "1 Pu at 1.82 to 1.84 Å and 1 Cd at 2.35 to 2.42 Å", "H1": "1 O at 0.97 Å, facing 1 O at 2.28 Å (O–H···O 150°)", "H2": "1 O at 0.98 Å, facing 1 O at 1.82 Å (O–H···O 164°)"}, "shortest_distances_of_other_pairs_Å": {"Cd–Pu": 3.9}, "lowest_mixture_of_other_formulas": [{"formula": "Cd(OH)2", "space_group": "Cm", "share_of_atoms": 0.5, "formation_energy_eV_per_atom": -1.159, "structure_is_from": "the Materials Project"}, {"formula": "PuO2", "space_group": "Fm-3m", "share_of_atoms": 0.3, "formation_energy_eV_per_atom": -3.581, "structure_is_from": "the Materials Project"}, {"formula": "O2", "space_group": "C2/m", "share_of_atoms": 0.2, "formation_energy_eV_per_atom": -0.028, "structure_is_from": "the Materials Project"}], "energy_above_that_mixture_meV_per_atom": 149}, "notes_on_the_results": {"notes": ["Through its 6 O, Cd shares corners with 6 Pu. Through its 6 O, Pu shares corners with 6 Cd.", "The formation energy is relative to hcp Cd, distorted δ-Pu (not its usual form, antiferromagnetic in r²SCAN, unlike the real metal), O₂ molecules and H₂ molecules.", "No moments survive from a start with parallel spins.", "The band gap is direct, at the zone-boundary point k = (0.5, 0.5, 0). The valence bands are as high at a point near k = (0.35, 0.34, −0.15), to within 0.01 eV. The conduction bands are as low at the zone-boundary point k = (0.5, 0, 0), to within 0.01 eV. Here k is in the reciprocal axes of the conventional cell.", "Spin–orbit coupling changes the gap by at most a third, and on average narrows the direct gaps by under a third of the least one, so the bands are taken not to be inverted by it."]}, "run_times": {"relaxation_and_ground_state": ["The learned potential PET-OMat, first guess at the structure, which DFT may not use (10 atoms): 15 s on 4 vCPUs (AMD EPYC).", "r²SCAN single point, 2 runs (10 atoms): 9 s (5×5×5 k-mesh) and 3.9 min (80 k-points, spin-polarised) on 4 vCPUs.", "r²SCAN single point, 3 runs (10 atoms): from 10 s (7×7×7 k-mesh) to 49 s (80 k-points, spin-polarised) on 16 vCPUs (AMD EPYC), summing to 70 s.", "r²SCAN relaxation (10 atoms, 150 k-points, 9 steps): 64 s on 16 vCPUs (Intel Xeon).", "r²SCAN single point with band energies, 2 runs (10 atoms, 210 k-points): 7 s (bands at 38 k-points) and 33 s (bands at 486 k-points) on 16 vCPUs.", "r²SCAN single point with band energies (10 atoms, 210 k-points, bands at 30 k-points): 16 s on 4 vCPUs (AMD EPYC).", "r²SCAN+SOC single point with band energies, 2 runs (10 atoms, 5×5×5 k-mesh): 21 s (bands at 12 k-points) and 96 s (with a search for the band edges over many further k-points) on 16 vCPUs (AMD EPYC).", "Together these used 96 vCPU-minutes."]}}